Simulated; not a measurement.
{"material": "monolayer ZrS₃ on Sb(0001)", "family": "contacts to monolayer semiconductors", "design": {"channel": "ZrS3", "contact": "Sb", "face": null}, "system": "monolayer ZrS₃ on Sb(0001)", "channel": "ZrS₃", "contact": "Sb", "contact_structure": "arsenic type", "contact_face": "(0001)", "method": "One unstrained sheet on a slab of the contact, relaxed in r²SCAN+rVV10 by our DFT code, with 0.1 eV of Gaussian smearing, from a structure that the learned potential PET-MAD had chosen and relaxed. The free sheet's HSE06 band edges, with spin–orbit shifts from r²SCAN in VASP, are placed by the electrostatic potential at the sheet's innermost atoms. The values are the cells' weighted mean.", "check_against_measurements": {"summary": "Against published spectra of 18 monolayers on clean conductors (such as those of Bruix et al.), hole barriers were 0.20 eV off (root mean square, and 0.64 at worst), and the change from one channel to another 0.13 eV off, while three monolayer transistors' electron barriers (Xing et al. and Liu et al.) were 0.16 to 0.63 eV under the calculated ones. The change from one contact to another is much less sure: in those spectra it was 0.23 eV off, no better than predicting no change (0.20), and in devices, mostly of thicker flakes that were calculated as one sheet, it was 0.34 eV off against 0.42, a gain that rests on one laboratory's series, with only 5 of 14 large calculated changes measured at half their size or more. One more measured contact gave no result, as its relaxation didn't settle. A later comparison, with one spectrum each of MoSSe, WSSe, PtTe₂, phosphorene, arsenene and PbI₂ (such as that of Sakano et al.), was worse: their hole barriers were 0.38 eV off (0.73 for phosphorene), and a change of channel 0.41 eV, against 0.73 for predicting none. Beyond those, only the dichalcogenides of Mo and W, PtSe₂, InSe and GaSe were compared. The other properties, the metallic compounds and most of the other contacts weren't.", "properties": {"electron barrier": {"bar": "missed, with an error of 0.23 eV in a change of contact in spectra, against 0.20 for predicting no change, though it met the bar in devices and, over all the spectra, for a change of channel", "least_change_taken_as_resolved": "0.45 eV"}, "hole barrier": {"bar": "missed, with an error of 0.23 eV in a change of contact in spectra, against 0.20 for predicting no change, though it met the bar in devices and, over all the spectra, for a change of channel", "least_change_taken_as_resolved": "0.45 eV"}}, "failed": {"a barrier's change between two contacts, against spectra": "an error in a change of 0.23 eV, against a bar of 0.40 and 0.20 for predicting no change, though it beat that against devices"}}, "limits": "This is an ideal, clean and static contact to an undoped sheet, unlike a metal that is evaporated straight onto one. The free sheet's edges are moved rigidly, which leaves out the contact's screening of the gap and the mixing of their states. Barriers read from transistors can be far lower. Only pure Fe, Co and Ni have spin, and no charge density wave is looked for, though a contact's free top layer can relax into one. The sheet can shift one thin slab's work function by up to about 0.3 eV.", "definitions": "The electron barrier is the sheet's conduction edge less the Fermi level, and the hole barrier the Fermi level less its valence edge. The spacing is between the two facing planes of atoms. The work of separation parts the two without letting either relax.", "free_sheet": {"structure": "ZrSe₃ type", "lattice_A": [3.635, 5.155], "ionisation_energy_eV": 6.634, "electron_affinity_eV": 4.61}, "values": {"electron_barrier_eV": 0.143, "hole_barrier_eV": 1.881, "work_function_of_slab_underside_eV": 4.321, "vacuum_level_change_on_adding_sheet_eV": 0.458, "rigid_work_of_separation_J_per_m2": 0.304, "spacing_between_outer_planes_A": 3.201}, "cells": [{"contact_thickness": "6 planes", "contact_strains": [0.021, -0.0302], "area_A2": 112.42, "weight": 0.5, "values": {"electron_barrier_eV": 0.142, "hole_barrier_eV": 1.882, "work_function_of_slab_underside_eV": 4.326, "vacuum_level_change_on_adding_sheet_eV": 0.453, "rigid_work_of_separation_J_per_m2": 0.302, "spacing_between_outer_planes_A": 3.192}, "largest_force_eV_per_A": 0.021, "structure_from_learned_potential": {"cell_A": [[-7.269, 0.0, 0.0], [-3.635, -15.464, 0.0], [0.0, 0.0, 32.391]], "symbols": ["Zr", "Zr", "S", "S", "S", "S", "S", "S", "Zr", "Zr", "S", "S", "S", "S", "S", "S", "Zr", "Zr", "S", "S", "S", "S", "S", "S", "Zr", "Zr", "S", "S", "S", "S", "S", "S", "Zr", "Zr", "S", "S", "S", "S", "S", "S", "Zr", "Zr", "S", "S", "S", "S", "S", "S", "Sb", "Sb", "Sb", "Sb", "Sb", "Sb", "Sb", "Sb", "Sb", "Sb", "Sb", "Sb", "Sb", "Sb", "Sb", "Sb", "Sb", "Sb", "Sb", "Sb", "Sb", "Sb", "Sb", "Sb", "Sb", "Sb", "Sb", "Sb", "Sb", "Sb", "Sb", "Sb", "Sb", "Sb", "Sb", "Sb", "Sb", "Sb", "Sb", "Sb", "Sb", "Sb"], "positions_A": [[-8.952, -12.219, 23.823], [-7.138, -9.634, 21.046], [-8.938, -10.673, 19.444], [-7.137, -11.187, 25.39], [-8.972, -8.602, 19.46], [-7.135, -8.1, 25.389], [-8.952, -9.642, 22.895], [-7.134, -7.062, 21.944], [-8.952, -7.064, 23.823], [-7.136, -4.484, 21.047], [-8.949, -5.52, 19.45], [-7.137, -6.033, 25.39], [-8.958, -3.448, 19.456], [-7.135, -2.944, 25.391], [-8.951, -4.487, 22.896], [-7.134, -1.91, 21.945], [-5.318, -12.218, 23.823], [-3.504, -9.645, 21.047], [-5.33, -10.677, 19.454], [-3.502, -11.186, 25.388], [-5.312, -8.606, 19.451], [-3.5, -8.099, 25.39], [-5.318, -9.641, 22.895], [-3.5, -7.064, 21.945], [-5.317, -7.064, 23.824], [-3.502, -4.485, 21.049], [-5.316, -5.518, 19.45], [-3.502, -6.032, 25.39], [-5.321, -3.447, 19.459], [-3.5, -2.945, 25.39], [-5.317, -4.487, 22.896], [-3.5, -1.908, 21.947], [-5.317, -1.909, 23.825], [-3.503, 0.674, 21.048], [-5.305, -0.363, 19.444], [-3.502, -0.878, 25.392], [-5.335, 1.708, 19.462], [-3.5, 2.21, 25.388], [-5.317, 0.667, 22.896], [-3.5, 3.248, 21.944], [-1.683, -1.909, 23.824], [0.132, 0.664, 21.047], [-1.694, -0.369, 19.456], [0.133, -0.877, 25.391], [-1.677, 1.702, 19.452], [0.134, 2.211, 25.39], [-1.682, 0.668, 22.896], [0.135, 3.244, 21.943], [-7.141, -4.423, 16.315], [-3.51, -2.202, 16.333], [0.126, 0.006, 16.308], [-7.145, -8.849, 16.302], [-3.51, -6.645, 16.329], [-7.147, -13.245, 16.307], [-3.512, -11.057, 16.304], [-5.969, -15.464, 14.802], [-9.598, -13.258, 14.785], [-5.964, -11.05, 14.782], [-2.338, -4.422, 14.82], [-5.963, -2.21, 14.808], [-2.333, -8.845, 14.794], [-5.963, -6.635, 14.804], [-1.212, -2.209, 12.449], [-8.481, -15.464, 12.449], [-4.846, -13.255, 12.449], [-8.481, -6.628, 12.449], [-4.846, -4.418, 12.449], [-8.481, -11.046, 12.449], [-4.846, -8.837, 12.449], [-7.269, -13.255, 10.936], [-3.635, -11.046, 10.936], [-7.269, -8.837, 10.936], [-3.635, -2.209, 10.936], [-3.635, -15.464, 10.936], [-3.635, -6.628, 10.936], [-7.269, -4.418, 10.936], [-6.058, -15.464, 8.514], [-9.692, -13.255, 8.514], [-6.058, -11.046, 8.514], [-2.423, -4.418, 8.514], [-6.058, -2.209, 8.514], [-2.423, -8.837, 8.514], [-6.058, -6.628, 8.514], [-8.481, -11.046, 7.0], [-4.846, -8.837, 7.0], [-8.481, -6.628, 7.0], [-8.481, -15.464, 7.0], [-4.846, -13.255, 7.0], [-4.846, -4.418, 7.0], [-1.212, -2.209, 7.0]]}, "structure_after_dft": {"cell_A": [[-7.269, 0.0, 0.0], [-3.635, -15.464, 0.0], [0.0, 0.0, 32.391]], "symbols": ["Zr", "Zr", "S", "S", "S", "S", "S", "S", "Zr", "Zr", "S", "S", "S", "S", "S", "S", "Zr", "Zr", "S", "S", "S", "S", "S", "S", "Zr", "Zr", "S", "S", "S", "S", "S", "S", "Zr", "Zr", "S", "S", "S", "S", "S", "S", "Zr", "Zr", "S", "S", "S", "S", "S", "S", "Sb", "Sb", "Sb", "Sb", "Sb", "Sb", "Sb", "Sb", "Sb", "Sb", "Sb", "Sb", "Sb", "Sb", "Sb", "Sb", "Sb", "Sb", "Sb", "Sb", "Sb", "Sb", "Sb", "Sb", "Sb", "Sb", "Sb", "Sb", "Sb", "Sb", "Sb", "Sb", "Sb", "Sb", "Sb", "Sb", "Sb", "Sb", "Sb", "Sb", "Sb", "Sb"], "positions_A": [[-8.951, -12.219, 23.817], [-7.133, -9.632, 21.061], [-8.932, -10.673, 19.473], [-7.134, -11.182, 25.386], [-8.961, -8.603, 19.481], [-7.133, -8.098, 25.388], [-8.952, -9.642, 22.924], [-7.133, -7.062, 21.947], [-8.952, -7.065, 23.818], [-7.133, -4.487, 21.066], [-8.939, -5.521, 19.477], [-7.134, -6.028, 25.386], [-8.943, -3.452, 19.478], [-7.133, -2.944, 25.388], [-8.954, -4.487, 22.925], [-7.133, -1.912, 21.948], [-5.316, -12.219, 23.817], [-3.499, -9.651, 21.056], [-5.332, -10.679, 19.482], [-3.499, -11.184, 25.387], [-5.306, -8.609, 19.473], [-3.498, -8.099, 25.388], [-5.314, -9.641, 22.924], [-3.499, -7.066, 21.943], [-5.315, -7.064, 23.818], [-3.498, -4.488, 21.055], [-5.323, -5.522, 19.48], [-3.498, -6.029, 25.389], [-5.322, -3.452, 19.48], [-3.498, -2.943, 25.39], [-5.31, -4.487, 22.926], [-3.499, -1.909, 21.943], [-5.315, -1.91, 23.819], [-3.498, 0.674, 21.056], [-5.306, -0.366, 19.474], [-3.498, -0.873, 25.389], [-5.333, 1.704, 19.484], [-3.499, 2.212, 25.388], [-5.313, 0.667, 22.925], [-3.499, 3.248, 21.944], [-1.682, -1.909, 23.818], [0.136, 0.657, 21.062], [-1.687, -0.371, 19.48], [0.136, -0.874, 25.387], [-1.665, 1.699, 19.475], [0.136, 2.21, 25.387], [-1.683, 0.667, 22.925], [0.136, 3.242, 21.944], [-7.144, -4.419, 16.284], [-3.516, -2.194, 16.32], [0.122, 0.013, 16.272], [-7.149, -8.846, 16.268], [-3.516, -6.645, 16.313], [-7.152, -13.238, 16.277], [-3.517, -11.054, 16.269], [-5.975, -15.461, 14.769], [-9.598, -13.253, 14.744], [-5.965, -11.045, 14.741], [-2.346, -4.418, 14.796], [-5.961, -2.206, 14.776], [-2.338, -8.837, 14.759], [-5.961, -6.63, 14.771], [-1.212, -2.209, 12.41], [-8.481, -15.464, 12.41], [-4.846, -13.255, 12.41], [-8.481, -6.628, 12.41], [-4.846, -4.418, 12.41], [-8.481, -11.046, 12.41], [-4.846, -8.837, 12.41], [-7.269, -13.255, 10.905], [-3.635, -11.046, 10.905], [-7.269, -8.837, 10.905], [-3.635, -2.209, 10.905], [-3.635, -15.464, 10.905], [-3.635, -6.628, 10.905], [-7.269, -4.418, 10.905], [-6.058, -15.464, 8.552], [-9.692, -13.255, 8.552], [-6.058, -11.046, 8.552], [-2.423, -4.418, 8.552], [-6.058, -2.209, 8.552], [-2.423, -8.837, 8.552], [-6.058, -6.628, 8.552], [-8.481, -11.046, 7.029], [-4.846, -8.837, 7.029], [-8.481, -6.628, 7.029], [-8.481, -15.464, 7.029], [-4.846, -13.255, 7.029], [-4.846, -4.418, 7.029], [-1.212, -2.209, 7.029]]}}, {"contact_thickness": "8 planes", "contact_strains": [0.021, -0.0302], "area_A2": 112.42, "weight": 0.5, "values": {"electron_barrier_eV": 0.144, "hole_barrier_eV": 1.88, "work_function_of_slab_underside_eV": 4.317, "vacuum_level_change_on_adding_sheet_eV": 0.463, "rigid_work_of_separation_J_per_m2": 0.306, "spacing_between_outer_planes_A": 3.21}, "largest_force_eV_per_A": 0.036, "structure_from_learned_potential": {"cell_A": [[-7.269, 0.0, 0.0], [-3.635, -15.464, 0.0], [0.0, 0.0, 36.322]], "symbols": ["Zr", "Zr", "S", "S", "S", "S", "S", "S", "Zr", "Zr", "S", "S", "S", "S", "S", "S", "Zr", "Zr", "S", "S", "S", "S", "S", "S", "Zr", "Zr", "S", "S", "S", "S", "S", "S", "Zr", "Zr", "S", "S", "S", "S", "S", "S", "Zr", "Zr", "S", "S", "S", "S", "S", "S", "Sb", "Sb", "Sb", "Sb", "Sb", "Sb", "Sb", "Sb", "Sb", "Sb", "Sb", "Sb", "Sb", "Sb", "Sb", "Sb", "Sb", "Sb", "Sb", "Sb", "Sb", "Sb", "Sb", "Sb", "Sb", "Sb", "Sb", "Sb", "Sb", "Sb", "Sb", "Sb", "Sb", "Sb", "Sb", "Sb", "Sb", "Sb", "Sb", "Sb", "Sb", "Sb", "Sb", "Sb", "Sb", "Sb", "Sb", "Sb", "Sb", "Sb", "Sb", "Sb", "Sb", "Sb", "Sb", "Sb"], "positions_A": [[-16.225, -24.755, 27.754], [-14.409, -22.175, 24.977], [-16.221, -23.21, 23.381], [-14.409, -23.724, 29.321], [-16.231, -21.14, 23.388], [-14.407, -20.635, 29.322], [-16.223, -22.178, 26.828], [-14.406, -19.6, 25.876], [-16.224, -19.6, 27.756], [-14.41, -17.028, 24.978], [-16.235, -18.059, 23.386], [-14.408, -18.567, 29.321], [-16.219, -15.988, 23.384], [-14.408, -15.479, 29.321], [-16.224, -17.022, 26.827], [-14.407, -14.447, 25.874], [-12.59, -24.755, 27.754], [-10.774, -22.176, 24.98], [-12.589, -23.208, 23.381], [-10.774, -23.723, 29.321], [-12.593, -21.138, 23.39], [-10.773, -20.635, 29.322], [-12.59, -22.178, 26.827], [-10.772, -19.599, 25.878], [-12.589, -19.6, 27.755], [-10.775, -17.017, 24.979], [-12.577, -18.054, 23.376], [-10.774, -18.568, 29.322], [-12.607, -15.984, 23.392], [-10.773, -15.481, 29.319], [-12.59, -17.024, 26.827], [-10.772, -14.443, 25.875], [-12.59, -14.445, 27.754], [-10.776, -11.86, 24.977], [-12.576, -12.899, 23.376], [-10.775, -13.414, 29.321], [-12.61, -10.829, 23.391], [-10.773, -10.326, 29.32], [-12.59, -11.869, 26.826], [-10.772, -9.288, 25.874], [-8.955, -14.445, 27.754], [-7.141, -11.872, 24.978], [-8.968, -12.903, 23.385], [-7.139, -13.412, 29.319], [-8.95, -10.832, 23.382], [-7.138, -10.326, 29.321], [-8.956, -11.867, 26.826], [-7.138, -9.291, 25.876], [-7.148, -4.411, 20.263], [-3.511, -2.204, 20.236], [0.119, 0.012, 20.238], [-7.148, -8.855, 20.256], [-3.508, -6.632, 20.24], [-7.149, -13.266, 20.232], [-3.512, -11.057, 20.23], [-5.966, -15.467, 18.71], [-9.601, -13.259, 18.706], [-5.97, -11.054, 18.718], [-2.33, -4.419, 18.731], [-5.972, -2.208, 18.728], [-2.331, -8.845, 18.726], [-5.976, -6.632, 18.745], [-1.212, -2.209, 16.384], [-8.481, -15.464, 16.384], [-4.846, -13.255, 16.384], [-8.481, -6.628, 16.384], [-4.846, -4.418, 16.384], [-8.481, -11.046, 16.384], [-4.846, -8.837, 16.384], [-7.269, -13.255, 14.872], [-3.635, -11.046, 14.872], [-7.269, -8.837, 14.872], [-3.635, -2.209, 14.872], [-3.635, -15.464, 14.872], [-3.635, -6.628, 14.872], [-7.269, -4.418, 14.872], [-6.058, -15.464, 12.428], [-9.692, -13.255, 12.428], [-6.058, -11.046, 12.428], [-2.423, -4.418, 12.428], [-6.058, -2.209, 12.428], [-2.423, -8.837, 12.428], [-6.058, -6.628, 12.428], [-8.481, -11.046, 10.915], [-4.846, -8.837, 10.915], [-8.481, -6.628, 10.915], [-8.481, -15.464, 10.915], [-4.846, -13.255, 10.915], [-4.846, -4.418, 10.915], [-1.212, -2.209, 10.915], [-7.269, -13.255, 8.518], [-3.635, -11.046, 8.518], [-7.269, -8.837, 8.518], [-3.635, -2.209, 8.518], [-3.635, -15.464, 8.518], [-3.635, -6.628, 8.518], [-7.269, -4.418, 8.518], [-2.423, -8.837, 7.0], [-6.058, -6.628, 7.0], [-2.423, -4.418, 7.0], [-9.692, -13.255, 7.0], [-6.058, -11.046, 7.0], [-6.058, -2.209, 7.0], [-6.058, -15.464, 7.0]]}, "structure_after_dft": {"cell_A": [[-7.269, 0.0, 0.0], [-3.635, -15.464, 0.0], [0.0, 0.0, 36.322]], "symbols": ["Zr", "Zr", "S", "S", "S", "S", "S", "S", "Zr", "Zr", "S", "S", "S", "S", "S", "S", "Zr", "Zr", "S", "S", "S", "S", "S", "S", "Zr", "Zr", "S", "S", "S", "S", "S", "S", "Zr", "Zr", "S", "S", "S", "S", "S", "S", "Zr", "Zr", "S", "S", "S", "S", "S", "S", "Sb", "Sb", "Sb", "Sb", "Sb", "Sb", "Sb", "Sb", "Sb", "Sb", "Sb", "Sb", "Sb", "Sb", "Sb", "Sb", "Sb", "Sb", "Sb", "Sb", "Sb", "Sb", "Sb", "Sb", "Sb", "Sb", "Sb", "Sb", "Sb", "Sb", "Sb", "Sb", "Sb", "Sb", "Sb", "Sb", "Sb", "Sb", "Sb", "Sb", "Sb", "Sb", "Sb", "Sb", "Sb", "Sb", "Sb", "Sb", "Sb", "Sb", "Sb", "Sb", "Sb", "Sb", "Sb", "Sb"], "positions_A": [[-16.224, -24.755, 27.747], [-14.404, -22.177, 24.994], [-16.21, -23.211, 23.404], [-14.406, -23.718, 29.316], [-16.215, -21.142, 23.405], [-14.405, -20.634, 29.317], [-16.226, -22.178, 26.854], [-14.405, -19.602, 25.877], [-16.224, -19.6, 27.748], [-14.405, -17.033, 24.99], [-16.227, -18.061, 23.406], [-14.406, -18.564, 29.317], [-16.207, -15.991, 23.403], [-14.405, -15.48, 29.316], [-16.225, -17.023, 26.853], [-14.405, -14.449, 25.873], [-12.587, -24.755, 27.747], [-10.77, -22.179, 24.982], [-12.595, -23.212, 23.407], [-10.771, -23.72, 29.318], [-12.593, -21.142, 23.408], [-10.77, -20.634, 29.319], [-12.582, -22.178, 26.854], [-10.771, -19.599, 25.872], [-12.587, -19.6, 27.748], [-10.77, -17.017, 24.984], [-12.579, -18.057, 23.402], [-10.771, -18.564, 29.318], [-12.604, -15.987, 23.41], [-10.771, -15.478, 29.317], [-12.585, -17.023, 26.853], [-10.771, -14.442, 25.872], [-12.588, -14.445, 27.746], [-10.77, -11.859, 24.988], [-12.57, -12.9, 23.401], [-10.771, -13.408, 29.315], [-12.598, -10.83, 23.406], [-10.771, -10.324, 29.316], [-12.589, -11.868, 26.852], [-10.77, -9.288, 25.875], [-8.954, -14.445, 27.746], [-7.136, -11.877, 24.984], [-8.968, -12.904, 23.408], [-7.136, -13.41, 29.316], [-8.943, -10.834, 23.401], [-7.136, -10.326, 29.317], [-8.951, -11.868, 26.852], [-7.136, -9.292, 25.872], [-7.143, -4.405, 20.228], [-3.505, -2.197, 20.182], [0.125, 0.016, 20.188], [-7.143, -8.855, 20.219], [-3.502, -6.629, 20.193], [-7.144, -13.263, 20.178], [-3.507, -11.055, 20.178], [-5.957, -15.463, 18.655], [-9.593, -13.255, 18.652], [-5.965, -11.047, 18.667], [-2.319, -4.416, 18.686], [-5.968, -2.206, 18.68], [-2.319, -8.839, 18.68], [-5.972, -6.628, 18.704], [-1.212, -2.209, 16.315], [-8.481, -15.464, 16.315], [-4.846, -13.255, 16.315], [-8.481, -6.628, 16.315], [-4.846, -4.418, 16.315], [-8.481, -11.046, 16.315], [-4.846, -8.837, 16.315], [-7.269, -13.255, 14.805], [-3.635, -11.046, 14.805], [-7.269, -8.837, 14.805], [-3.635, -2.209, 14.805], [-3.635, -15.464, 14.805], [-3.635, -6.628, 14.805], [-7.269, -4.418, 14.805], [-6.058, -15.464, 12.456], [-9.692, -13.255, 12.456], [-6.058, -11.046, 12.456], [-2.423, -4.418, 12.456], [-6.058, -2.209, 12.456], [-2.423, -8.837, 12.456], [-6.058, -6.628, 12.456], [-8.481, -11.046, 10.949], [-4.846, -8.837, 10.949], [-8.481, -6.628, 10.949], [-8.481, -15.464, 10.949], [-4.846, -13.255, 10.949], [-4.846, -4.418, 10.949], [-1.212, -2.209, 10.949], [-7.269, -13.255, 8.583], [-3.635, -11.046, 8.583], [-7.269, -8.837, 8.583], [-3.635, -2.209, 8.583], [-3.635, -15.464, 8.583], [-3.635, -6.628, 8.583], [-7.269, -4.418, 8.583], [-2.423, -8.837, 7.063], [-6.058, -6.628, 7.063], [-2.423, -4.418, 7.063], [-9.692, -13.255, 7.063], [-6.058, -11.046, 7.063], [-6.058, -2.209, 7.063], [-6.058, -15.464, 7.063]]}}], "notes_on_the_results": {"notes": ["in the slab's own method the sheet's conduction edge lies at −0.07 eV from the Fermi level, so with 0.1 eV of smearing electrons enter that band and hold the Fermi level there; the electron barrier uses HSE06's edge with its spin–orbit shift, which lies at +0.21 eV from that one"]}, "run_times": ["starting structure from the learned potential PET-MAD, 2 runs (90 to 104 atoms): 43 to 44 s each on 16 vCPUs (Intel Xeon).", "r²SCAN+rVV10 relaxation in our DFT code (90 atoms): 462 s on 16 vCPUs (AMD EPYC).", "r²SCAN+rVV10 single point in our DFT code, 2 runs (90 to 104 atoms): 134 to 137 s each on 60 vCPUs (AMD EPYC).", "r²SCAN+rVV10 single points on the whole and its two parts in our DFT code (90 atoms): 295 s on 16 vCPUs (AMD EPYC).", "r²SCAN+rVV10 relaxation in our DFT code (104 atoms): 206 s on 60 vCPUs (AMD EPYC).", "r²SCAN+rVV10 single points on the whole and its two parts in our DFT code (104 atoms): 214 s on 60 vCPUs (AMD EPYC)."]}